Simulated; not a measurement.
{"formula": "Ba2TaWO6", "space_group": "Fm-3m", "property": "refractive index and optical absorption", "method": {"name": "r²SCAN+U by independent particles, moved to HSE06's gap, without excitons, local fields, phonons or spin–orbit coupling", "program": "dft", "known_error": "We have no test on magnets, and in our tests on 54 other crystals with direct gaps over 1.2 eV, it missed the refractive index measured below the gap by 3% on average."}, "notes": ["In a magnet one shift for all transitions is crude, and those within an ion's own shell, which colour many such crystals, are missing. Its magnetic order, with its orbitals, has less symmetry than the given structure, and so adds to any difference between polarisations. Domains, or warmth, would average that part out. If p, d or f levels of W form a band edge, spin–orbit coupling mixes them, which can brighten a weak or forbidden transition, though not one that parity forbids.", "Spin–orbit coupling, which is left out, may change the gap and this spectrum.", "The onsets share the error of HSE06's gap. In our one test on a magnet of a 4d or 5d metal HSE06's gap was about 2 eV wider than the measured one, and in 44 magnetic insulators of 3d metals it missed by 0.7 eV on average.", "The remaining notes are on the crystal's structure and ground state.", "The gap in r²SCAN+U may be too narrow, but a U on Mo or W can also open a gap in a crystal that is really a metal.", "The magnetic orders were compared without spin–orbit coupling, which is strong on W, and can change which is lowest.", "r²SCAN+U can choose the wrong magnetic order, or give one to a crystal that really has none."], "caution": "Some of these results are doubtful; see the notes after them.", "structure": {"cell": {"a": 8.229}, "sites": [["Ba", "8c", 0.25, 0.25, 0.25], ["Ta", "4a", 0, 0, 0], ["W", "4b", 0.5, 0.5, 0.5], ["O", "24e", 0.2424, 0, 0]], "relaxed_in": "r²SCAN+U (U = 3 eV on W)", "starting_structure": "a calculated one from the Alexandria database"}, "values": {"refractive_index_at_long_wavelengths": 2.5, "electronic_permittivity": 6.26, "refractive_index_at_589_nm": 3.38, "abbe_number": null, "onset_of_direct_absorption_at_1_per_μm_eV": 2.17, "onset_above_band_gap_eV": 1.4, "onset_of_direct_absorption_at_10_per_μm_eV": 2.27, "direct_absorption_at_589_nm_per_μm": 0.12, "efficiency_of_an_ideal_solar_cell_0.5_μm_thick_by_direct_absorption_percent": 5.3}, "ground_state": {"method": "r²SCAN+U", "program": "dft", "energy_above_hull_meV_per_atom": 33, "magnetic_order": "antiferromagnetic"}, "notes_on_the_results": {"notes": ["Every transition is moved down by 0.56 eV, which makes the least direct gap 1.36 eV, as in HSE06. The band gap in HSE06 is 0.77 eV, and without phonons nothing is absorbed between the two.", "The transition across r²SCAN+U's least direct gap is weak: its Kane energy 2|p|²/m is 0.05 eV, as a mean over polarisations. That is summed over the 2 transitions within about 0.03 eV of the lowest. The first transition at that point whose mean Kane energy is 1 eV or more lies 0.93 eV higher.", "Direct absorption that is under 1 per μm, but can still matter in a thick piece, begins at the least direct gap of 1.36 eV.", "The polarisations' onsets lie close together: their spread, from where one reaches 1 per μm to where all do, is 0.07 eV.", "Up to 8 eV, the mean ε₂, smoothed, has peaks of 15 at 2.4 eV, 6.6 at 5.5 eV and 4.9 at 6.6 eV.", "Light of 589 nm lies above the direct gap, so the index there is the real part of a complex one, which we haven't tested and which can change fast with the wavelength. The mean index doesn't rise from 656 nm to 486, where it is 2.97 and 1.73, so it has no Abbe number.", "Sunlight (AM1.5G) offers 56.3 mA/cm² above the band gap of 0.77 eV, of which a film 500 nm thick on a mirror, with no reflection at its front, absorbs 12.7 by direct transitions. With only the radiative loss of a perfect absorber with that gap, a film's efficiency would be 5.3%. With so indirect a gap a real film also absorbs with a phonon's help, as silicon does, and could be far more efficient.", "The order of its spins splits polarisations that the given structure makes alike, so the spread of the onsets is unsure, and the birefringence may owe something to that order.", "HSE06 can hold up moments and open a false gap in a compound of a 4d or 5d metal that is really a metal, as many ruthenates and molybdates are.", "The remaining notes are on the crystal's structure and ground state.", "The lowest calculated mixture of competing phases rests on the fitted energy of W, with which that metal's compounds are usually off by 0.1 eV for each of its atoms, and seldom by over 0.3. Alloys and other metal-rich compounds of W are left out in r²SCAN+U, and one of them might lower the mixture."]}, "run_times": {"this_property": ["HSE06 single point with band energies (20 atoms, 32 k-points, bands at 1 k-point, spin-polarised): 63 s on 16 vCPUs (AMD EPYC).", "PBEsol+U single point (20 atoms, 8 k-points, spin-polarised): 13 s on 4 vCPUs (AMD EPYC).", "HSE06 single point (20 atoms, 32 k-points, spin-polarised): 2.1 min on 16 vCPUs (AMD EPYC).", "r²SCAN+U single point with independent-particle optics, 2 runs (20 atoms, 150 k-points, spin-polarised): 27 s (1 k-point for the optics, 69 empty bands) and 11 min (100 empty bands) on 16 vCPUs (AMD EPYC).", "Together these used 3.9 vCPU-hours."]}}